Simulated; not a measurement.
{"material": "amorphous Si₇₈B₁₃Al₉ oxynitride with 10% N", "nominal_atomic_percent": {"Al": 3.21, "B": 4.64, "N": 6.43, "O": 57.86, "Si": 27.86}, "how_its_cells_were_made": "The learned potential PET-MAD-S 1.6 cooled 6 melts of about 98 atoms (starting temperature 4300 to 4400 K) at 120 K/ps, with its pressure corrected to DFT's, to 45% of their starting temperature, and then to 300 K in a few ps. VASP, in r²SCAN+rVV10 without spin, then relaxed each glass's atoms and volume at 0 K. Springs kept the hot anions from pairing. So fast a quench leaves more disorder than a real glass has, and the composition may really crystallise or unmix.", "caution": "Some of these results are doubtful; see the notes after them.", "cell": "Number 6 of 6. One cell's values scatter about the glass's.", "atoms_in_the_cell": {"Al": 3, "B": 4, "N": 7, "O": 56, "Si": 28}, "structure": {"method": "A learned potential's quench, last relaxed in r²SCAN+rVV10 by our DFT code.", "cubic_cell_side_angstrom": 11.13, "positions_angstrom": {"Al": [[8.17, 8.28, 5.89], [5.28, 7.4, 2.19], [1.34, 1.61, 5.91]], "B": [[3.59, 0.79, 0.89], [7.92, 9.33, 10.0], [9.69, 7.21, 8.3], [10.47, 9.04, 1.04]], "N": [[6.7, 3.01, 8.29], [8.99, 1.42, 7.61], [10.74, 1.11, 5.54], [9.72, 9.55, 1.95], [3.42, 1.93, 0.34], [3.46, 6.92, 9.26], [2.06, 6.47, 0.63]], "O": [[4.46, 0.72, 5.17], [8.74, 10.22, 6.29], [8.97, 6.34, 1.46], [3.5, 9.13, 5.6], [5.22, 0.89, 9.58], [2.81, 8.86, 10.83], [4.97, 5.05, 8.12], [3.85, 10.77, 1.41], [5.87, 3.27, 10.82], [9.41, 3.52, 5.68], [4.38, 8.67, 2.9], [2.16, 6.9, 4.42], [5.86, 4.37, 1.94], [10.79, 9.82, 4.5], [9.35, 3.61, 9.09], [7.73, 1.59, 9.97], [3.65, 6.79, 6.58], [4.5, 9.55, 8.82], [8.32, 8.21, 10.68], [3.56, 4.59, 10.56], [4.65, 6.74, 0.72], [6.65, 9.81, 10.2], [6.66, 7.41, 5.72], [3.38, 4.93, 2.54], [6.69, 10.82, 7.77], [8.74, 9.98, 9.06], [11.03, 10.08, 7.19], [5.47, 5.95, 3.81], [8.14, 3.77, 0.99], [1.92, 2.87, 9.43], [4.81, 3.23, 4.05], [2.72, 10.67, 3.73], [0.49, 2.83, 7.17], [8.66, 8.43, 4.27], [0.18, 8.49, 0.2], [2.5, 2.58, 5.1], [10.97, 7.59, 3.3], [1.21, 7.94, 6.41], [10.34, 4.71, 0.16], [2.0, 9.21, 8.46], [10.8, 5.61, 5.01], [4.63, 2.87, 6.64], [8.96, 7.58, 7.24], [6.99, 5.81, 11.04], [1.92, 8.95, 2.03], [2.46, 4.73, 7.58], [10.9, 7.8, 8.59], [0.37, 4.92, 8.94], [2.18, 0.15, 6.29], [1.63, 3.78, 0.88], [6.39, 4.7, 6.01], [0.87, 5.33, 2.81], [8.14, 5.57, 4.48], [9.28, 6.19, 9.15], [9.7, 4.23, 2.97], [6.87, 7.79, 1.77]], "Si": [[9.51, 4.72, 4.53], [9.96, 8.86, 3.46], [2.67, 7.74, 5.72], [3.6, 5.86, 7.9], [8.28, 2.5, 8.72], [4.81, 4.53, 3.11], [10.09, 4.91, 9.7], [6.69, 4.35, 0.58], [4.09, 2.33, 5.22], [6.2, 2.17, 9.72], [2.65, 3.24, 10.86], [1.97, 5.12, 1.71], [10.39, 10.61, 5.81], [1.73, 8.13, 0.67], [5.71, 3.91, 7.25], [0.68, 8.77, 7.68], [6.67, 5.97, 5.05], [5.73, 10.55, 9.09], [3.53, 6.2, 10.84], [9.35, 4.76, 1.46], [0.66, 6.42, 3.98], [1.32, 3.83, 8.28], [8.32, 10.92, 7.77], [3.25, 9.72, 2.54], [10.04, 2.26, 6.5], [7.76, 7.1, 0.64], [3.24, 8.63, 9.29], [3.26, 10.72, 5.26]]}}, "density": {"method": "The volume that VASP's r²SCAN+rVV10 gave after the learned potential's quench.", "known_error": "It was 4% from the measured density (root mean square) in 45 oxide glasses and dense films.", "g_per_cm3": 2.29}, "thermal_conductivity": {"method": "Calculated by the harmonic theory of Allen and Feldman, in r²SCAN+rVV10 without spin, by our plane-wave PAW DFT code. That relaxed the cell's atoms again at its volume, to 0.003 eV/Å, and found its force constants by perturbation theory, at 500 eV and Γ. They were interpolated to 4×4×4 wavevectors, with the long-ranged forces of the Born charges. A mode's diffusivity sums its couplings to the others by the heat flux, and we gave that sum's delta function a Gaussian's standard deviation of 1.6 meV, which is four spacings of the lower half of the modes. The modes have Bose–Einstein statistics, and the structure is frozen at every temperature. Anharmonicity, the long free paths of sound waves, any electrons' heat and a film's interfaces are left out.", "known_error": "It usually reads low, and it failed its check on films. For about 55 bulk oxide glasses at room temperature, it gave a median 0.8 of the measured value, and 0.65 to 1.1 for eight in ten. About a quarter of those were measured as diffusivities, which we multiplied by our own heat capacities. For 19 oxide and nitride films the median was 0.8 too, but that range was 0.5 to 1.6, and it predicted the changes between one laboratory's films no better than assuming none. In–Zn and In–Ga–Zn oxides read 0.45 to 0.75, and no oxide of Hf or Zr could be checked. Other temperatures are nearly unchecked, and the cold values can be much lower still, as Si₃N₄'s was at 100 K.", "at_300_k_w_per_m_k": 0.857, "along_x_y_and_z_at_300_k_w_per_m_k": [0.813, 0.886, 0.873], "by_temperature_w_per_m_k": {"100 K": 0.404, "150 K": 0.575, "200 K": 0.698, "250 K": 0.789, "300 K": 0.857, "400 K": 0.953, "500 K": 1.01, "600 K": 1.05}}, "dielectric_response": {"method": "Perturbation theory in r²SCAN+rVV10 by our DFT code, on a shifted 2×2×2 mesh, with the ions' part from the harmonic modes at Γ. One soft mode can dominate that part in a cell.", "known_error": "These weren't themselves checked against measurements. In 356 oxide cells both constants were a median 2% above those of a method in VASP, whose static constant erred by about 25% against measured oxides. That one was 1.6 to 1.8 times too high for five of nine films with much La or Zr, and only 0.4 to 0.6 of the four highest measured constants, those of Nb₂O₅, SrTa₂O₆, LaLuO₃ and a bismuth borate.", "electronic_dielectric_constant": 2.33, "static_dielectric_constant": 4.43, "mean_born_charges_e": {"Al": 2.66, "B": 1.96, "N": -1.9, "O": -1.65, "Si": 3.21}}, "notes_on_the_results": {"caution": ["In this cell, as last relaxed in r²SCAN+rVV10 by our DFT code, boron has only two neighbours within 2 Å at 2 of 4 sites. The learned potential's fast quench often leaves such atoms, which a real glass needn't have. In r²SCAN+rVV10, cells with them typically have a harmonic mode at 1,800 to 2,100 cm⁻¹, which cells without them lack."]}, "run_times": ["r²SCAN+rVV10 relaxation, perturbation theory with a field and Allen–Feldman sums in our DFT code (98 atoms): 390 s on 16 vCPUs (AMD EPYC)."]}